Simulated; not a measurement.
{"material": "amorphous Ga₁₇Te₅₀S₃₃", "nominal_atomic_percent": {"Ga": 17.0, "S": 33.0, "Te": 50.0}, "how_its_cells_were_made": "A learned potential (a NEP) cooled 6 melts of about 100 atoms (starting temperature 1200 K) at 0.7 K/ps, under 0.3 GPa, and another, PET-MAD, annealed them. VASP, in r²SCAN+rVV10 without spin, then relaxed each glass's atoms and volume at 0 K. The melts were cooled under a load, which was chosen to bring six trial glasses near their measured densities. So fast a quench leaves more disorder than a real glass has, and the composition may really crystallise or unmix.", "caution": "Some of these results are doubtful; see the notes after them.", "cell": "Number 6 of 6. One cell's values scatter about the glass's.", "atoms_in_the_cell": {"Ga": 18, "S": 34, "Te": 52}, "structure": {"method": "A learned potential's quench, last relaxed in r²SCAN+rVV10 by our DFT code.", "cubic_cell_side_angstrom": 14.699, "positions_angstrom": {"Ga": [[0.14, 2.6, 8.24], [12.4, 4.05, 9.39], [0.25, 6.51, 9.53], [14.63, 5.07, 12.59], [4.68, 14.28, 5.8], [2.33, 2.35, 4.97], [4.9, 10.14, 1.31], [11.57, 5.41, 13.21], [2.84, 8.03, 1.83], [7.36, 4.89, 4.32], [6.34, 6.93, 1.47], [5.77, 2.92, 5.78], [10.84, 6.83, 10.29], [9.44, 5.31, 1.45], [13.59, 8.44, 12.21], [3.51, 1.72, 8.37], [5.12, 7.83, 4.68], [3.84, 4.94, 3.41]], "S": [[1.49, 5.99, 11.3], [5.43, 1.92, 9.59], [6.54, 0.81, 5.89], [9.93, 9.01, 10.43], [9.82, 6.3, 12.22], [0.94, 9.48, 11.88], [3.64, 6.29, 5.21], [13.02, 7.66, 10.14], [0.86, 3.79, 14.22], [9.23, 4.07, 3.36], [12.76, 1.92, 8.82], [7.2, 4.5, 6.52], [10.6, 5.23, 8.74], [3.18, 0.34, 4.18], [10.67, 7.06, 2.43], [1.76, 2.18, 9.67], [1.41, 7.98, 8.19], [0.3, 1.94, 6.01], [3.66, 3.24, 6.65], [13.45, 6.74, 13.75], [5.66, 9.07, 6.64], [4.03, 9.32, 3.37], [11.18, 4.32, 0.41], [2.99, 9.57, 0.21], [3.34, 14.28, 7.64], [6.7, 8.98, 0.62], [4.13, 6.15, 1.42], [5.66, 3.53, 3.5], [2.0, 3.71, 3.24], [5.15, 12.11, 5.17], [7.55, 5.47, 0.3], [7.07, 7.11, 3.7], [14.19, 4.89, 8.14], [12.77, 3.99, 11.76]], "Te": [[0.52, 7.58, 5.15], [12.56, 8.2, 5.53], [5.02, 7.18, 8.29], [4.81, 0.32, 11.32], [8.12, 13.68, 10.76], [11.05, 13.47, 13.91], [12.18, 1.64, 3.58], [9.05, 8.0, 6.95], [5.72, 4.86, 11.35], [5.24, 12.7, 1.49], [11.85, 14.55, 11.49], [13.73, 2.2, 14.6], [10.36, 1.35, 0.05], [1.71, 11.63, 2.81], [14.19, 11.25, 6.46], [10.68, 9.91, 2.58], [4.64, 12.0, 12.66], [3.98, 8.44, 10.47], [9.26, 3.02, 10.75], [9.83, 9.18, 14.51], [9.53, 10.74, 6.79], [9.79, 1.33, 4.93], [10.28, 14.39, 7.13], [3.54, 3.83, 12.7], [8.49, 1.31, 8.67], [14.21, 12.38, 1.27], [1.39, 13.12, 5.09], [3.78, 10.78, 6.64], [11.19, 12.75, 2.97], [13.34, 3.68, 4.96], [0.43, 11.85, 12.42], [8.11, 10.39, 3.73], [7.75, 8.02, 9.39], [8.53, 13.19, 3.74], [8.25, 1.79, 13.04], [7.05, 12.1, 8.82], [4.37, 12.68, 9.86], [11.08, 5.96, 4.6], [13.4, 13.34, 8.18], [0.69, 0.71, 1.6], [5.83, 7.48, 12.3], [7.84, 12.87, 0.7], [11.1, 10.73, 9.14], [0.87, 13.31, 10.06], [7.41, 11.64, 12.72], [0.38, 7.26, 2.41], [0.58, 10.14, 8.89], [14.43, 0.46, 12.28], [12.0, 10.32, 13.19], [13.66, 9.54, 0.95], [4.54, 2.14, 0.02], [2.68, 0.19, 14.39]]}}, "density": {"method": "The volume that VASP's r²SCAN+rVV10 gave after the learned potential's quench.", "known_error": "It was about 4% under the measured density in 32 chalcogenide glasses and films.", "g_per_cm3": 4.7}, "thermal_conductivity": {"method": "Calculated by the harmonic theory of Allen and Feldman, in r²SCAN+rVV10 without spin, by our plane-wave PAW DFT code. That relaxed the cell's atoms again at its volume, to 0.003 eV/Å, and found its force constants by perturbation theory, at 420 eV and Γ. They were interpolated to 4×4×4 wavevectors, with the long-ranged forces of the Born charges. A mode's diffusivity sums its couplings to the others by the heat flux, and we gave that sum's delta function a Gaussian's standard deviation of 0.38 meV, which is four spacings of the lower half of the modes. The modes have Bose–Einstein statistics, and the structure is frozen at every temperature. Anharmonicity, the long free paths of sound waves, any electrons' heat and a film's interfaces are left out.", "known_error": "It usually reads low, and it failed its check on changes. For about 35 chalcogenide glasses and films at room temperature, it gave a median of about 0.75 of the measured value, and 0.6 to 1.15 for eight in ten. Most bulk selenides read about 0.7, as did Ge₂Sb₂Te₅, the best-measured film, while one laboratory's films and two Te-rich glasses mostly read high. It followed the changes among bulk Ge–Ga–Se glasses, but among like tellurides it did worse than assuming none. Other temperatures are unchecked, and many such glasses soften or crystallise below 600 K.", "at_300_k_w_per_m_k": 0.141, "along_x_y_and_z_at_300_k_w_per_m_k": [0.149, 0.147, 0.126], "by_temperature_w_per_m_k": {"100 K": 0.125, "150 K": 0.134, "200 K": 0.138, "250 K": 0.14, "300 K": 0.141, "400 K": 0.142, "500 K": 0.143, "600 K": 0.143}}, "dielectric_response": {"method": "Perturbation theory in r²SCAN+rVV10 by our DFT code, on one shifted k-point, with the ions' part from the harmonic modes at Γ. One soft mode can dominate that part in a cell.", "known_error": "These weren't checked against measurements, and defect levels in a quenched cell's gap can inflate them. In 99 chalcogenide cells the electronic constant was a median 6% above that of a method in VASP, and the static one 9%. In this cell, the program warned that the k-points may be too few for this response.", "electronic_dielectric_constant": 11.1, "static_dielectric_constant": 23.1, "mean_born_charges_e": {"Ga": 2.77, "S": -2.21, "Te": 0.49}}, "notes_on_the_results": {"caution": ["Some or all of this glass's cells have partly unmixed, into domains about as wide as a cell. So the values can depend on the cell's size, and needn't be a uniform glass's. "]}, "run_times": ["r²SCAN+rVV10 relaxation, perturbation theory with a field and Allen–Feldman sums in our DFT code (104 atoms): 4,032 s on 16 vCPUs (AMD EPYC)."]}